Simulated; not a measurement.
{"formula": "Zr2MnAl3", "space_group": "P6_3/mmc", "property": "orbital make-up of the electronic states", "method": {"name": "r²SCAN, with Löwdin's projections of the states", "program": "our DFT code", "known_error": "In our tests on 61 crystals, our DFT code and VASP agreed within 0.05 eV on a centre and 1 point on a share nine times in ten, but another choice of orbitals often changes a share by 10 to 60% of itself, and typically moves a centre by 0.1 eV, or by 0.3 for an early metal's d and 0.7 for a metal's p."}, "notes": ["Our DFT code projects the states on free atoms' orbitals, made orthogonal by Löwdin's method, and our own script averages over energy, so counts and shares are approximate.", "A shell's centre is the mean energy of the middle 80% of its filled states, over all its element's atoms, and its marks are the means around their 10% and 90% points. Its count includes its share of the bonds, so a formally empty shell has one too.", "Energies are from the Fermi level, and states are counted down to −12 eV, or −17 for Zr 4d and Al 3p. A shell may have gaps between its marks, so its centre is a mean and needn't be a level. Weight in a distant band can pull a mark far out, and the centre too.", "Densities of states are of both spins, and are converged to about 5%, except beside narrow peaks and in dips. Those at the Fermi level are averaged over about 0.1 eV, so beside a steep edge they take in its tail.", "The rest of the states lies in shells that aren't named, such as most elements' outer s, or in no orbital, as between the atoms. Most metals' empty p shells aren't projected on, so their neighbours' counts and shares take in part of that weight.", "The remaining notes are on the crystal's structure and ground state.", "r²SCAN can give a metal moments that are too large, or that the real one lacks, and can choose the wrong order."], "caution": "The crystal's structure or ground state is in some doubt; see the notes after the results.", "structure": {"cell": {"a": 5.32, "c": 8.573}, "sites": [["Zr", "4f", "1/3", "2/3", 0.0606], ["Mn", "2a", 0, 0, 0], ["Al", "6h", 0.8313, 0.6626, 0.25]], "relaxed_in": "r²SCAN", "starting_structure": "a calculated one from the Open Quantum Materials Database"}, "values": {"filled_shells": {"Zr 4d": {"electrons_per_atom": 3.1, "centre_eV": -1.55, "lower_mark_eV": -4.4, "upper_mark_eV": -0.2}, "Mn 3d": {"electrons_per_atom": 5.6, "centre_eV": -2.7, "lower_mark_eV": -3.9, "upper_mark_eV": -0.8}, "Al 3p": {"electrons_per_atom": 2.4, "centre_eV": -3.1, "lower_mark_eV": -6.8, "upper_mark_eV": -0.8}}, "states_at_the_fermi_level_per_eV_per_atom": 0.47, "mean_states_per_eV_per_atom_in_ranges_from_the_fermi_level": {"−1.5 to 0 eV": 0.77, "−0.3 to 0 eV": 0.72, "0 to 0.3 eV": 0.57, "0 to 1.5 eV": 0.6}, "shares_at_the_fermi_level_percent": {"Zr 4d": 61, "Mn 3d": 18, "Al 3p": 13, "the rest": 9}, "states_at_the_fermi_level_per_eV_per_atom_of_its_element": {"Zr 4d": 0.85, "Mn 3d": 0.49, "Al 3p": 0.12}}, "ground_state": {"method": "r²SCAN", "program": "our DFT code", "energy_above_hull_meV_per_atom": 0, "magnetic_order": "antiferromagnetic"}, "notes_on_the_results": {"notes": ["Within 1.5 eV of the Fermi level the density of states, per eV and atom and averaged over about 0.1 eV, is highest (0.94) at −0.30 eV. Within 1.5 eV of the Fermi level it is lowest (0.46) at +0.40 eV.", "The remaining notes are on the crystal's structure and ground state.", "A non-collinear magnetic order, of which none was calculated, is likely to be lower.", "In its magnetic order, a distortion shifts atoms by up to 0.03 Å, which is averaged out in the structure that is given."]}, "run_times": {"this_property": ["Our DFT code, r²SCAN single point with density of states (24 atoms, 112 k-points, 728-point k-mesh for the density of states, spin-polarised): 72 s on 16 vCPUs (AMD EPYC)."]}}